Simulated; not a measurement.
{"formula": "TlSn(SO4)2", "space_group": "R-3", "property": "orbital make-up of the electronic states", "method": {"name": "r²SCAN, with Löwdin's projections of the states", "program": "our DFT code", "known_error": "In our tests on 61 crystals, our DFT code and VASP agreed within 0.05 eV on a centre and 1 point on a share nine times in ten, but another choice of orbitals often changes a share by 10 to 60% of itself, and typically moves a centre by 0.1 eV, or by 0.3 for an early metal's d and 0.7 for a metal's p."}, "notes": ["Our DFT code projects the states on free atoms' orbitals, made orthogonal by Löwdin's method, and our own script averages over energy, so counts and shares are approximate.", "A shell's centre is the mean energy of the middle 80% of its filled states, over all its element's atoms, and its marks are the means around their 10% and 90% points. Its count includes its share of the bonds, so a formally empty shell has one too.", "Energies are from the valence-band top, and states are counted down to −12 eV, or −17 for Tl 6s and Sn 5s. A shell may have gaps between its marks, so its centre is a mean and needn't be a level. Weight in a distant band can pull a mark far out, and the centre too.", "The shares of the highest filled and the lowest empty state are means over any states that are degenerate with them. Those within 0.3 eV can differ, since a flatter band nearby can outweigh that state.", "The rest of the states lies in shells that aren't named, such as most elements' outer s, or in no orbital, as between the atoms.", "These states are calculated without spin–orbit coupling, which would split Sn 5p and Tl 6p.", "The remaining notes are on the crystal's structure and ground state.", "r²SCAN can choose the wrong magnetic order, or give one to a crystal that really has none."], "caution": "Some of these results are doubtful; see the notes after them.", "values": {"filled_shells": {"Tl 6s": {"electrons_per_atom": 2.0, "centre_eV": -3.89, "lower_mark_eV": -6.1, "upper_mark_eV": -2.3}, "Tl 6p": {"electrons_per_atom": 0.4, "centre_eV": -5.38, "lower_mark_eV": -9.1, "upper_mark_eV": -3.2}, "Sn 5s": {"electrons_per_atom": 1.3, "centre_eV": -5.42, "lower_mark_eV": -11.9, "upper_mark_eV": 0.0}, "Sn 5p": {"electrons_per_atom": 0.9, "centre_eV": -7.8, "lower_mark_eV": -11.3, "upper_mark_eV": -4.2}, "S 3p": {"electrons_per_atom": 1.2, "centre_eV": -8.31, "lower_mark_eV": -9.6, "upper_mark_eV": -5.7}, "O 2p": {"electrons_per_atom": 4.8, "centre_eV": -5.1, "lower_mark_eV": -9.2, "upper_mark_eV": -2.7}}, "shares_within_0.3_eV_of_the_valence_band_top_percent": {"Sn 5s": 48, "O 2p": 38, "S 3p": 3, "Tl 6p": 1, "the rest": 10}, "shares_within_0.3_eV_of_the_conduction_band_bottom_percent": {"Sn 5s": 51, "O 2p": 33, "S 3p": 3, "Tl 6p": 1, "the rest": 11}, "shares_of_the_highest_filled_state_percent": {"Sn 5s": 48, "O 2p": 39, "S 3p": 2, "Tl 6p": 1, "the rest": 10}, "shares_of_the_lowest_empty_state_percent": {"Sn 5s": 46, "O 2p": 34, "Tl 6p": 4, "Tl 6s": 1, "the rest": 15}}, "structure": {"cell": {"a": 5.005, "c": 24.839}, "sites": [["Tl", "3a", 0, 0, 0], ["Sn", "3b", 0, 0, 0.5], ["S", "6c", 0, 0, 0.2413], ["O", "6c", 0, 0, 0.2998], ["O", "18f", 0.0049, 0.2831, 0.2206]], "relaxed_in": "r²SCAN", "starting_structure": "a calculated one from the Alexandria database"}, "ground_state": {"method": "r²SCAN", "program": "our DFT code", "energy_above_hull_meV_per_atom": 62, "magnetic_order": "antiferromagnetic", "kind_of_order_is_decided_in_this_method": false}, "notes_on_the_results": {"notes": ["What a shell has below the lowest energy that is counted, as in the 2s bands of N, O and F, is left out, so its count can be short. That limit may run through a band here, so the marks and centres of Sn 5p may depend on it.", "The remaining notes are on the crystal's structure and ground state.", "The magnetic order is undecided, since the lowest states are too close to rank with confidence.", "The gap depends on the order: in r²SCAN and on the same k-points, another state, with a net moment of 1.0 μB per formula unit, has a gap that is 0.14 eV narrower.", "Where a spin is spread over several atoms, as here, the gap in r²SCAN was typically about half of HSE06's in our tests."]}, "run_times": {"this_property": ["Our DFT code, r²SCAN single point with density of states (24 atoms, 7×7×7 k-mesh, 13×13×13 k-mesh for the density of states, spin-polarised): 5.8 min on 16 vCPUs (Intel Xeon)."]}}